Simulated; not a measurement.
{"formula": "Zr2CoCuGe2", "space_group": "P3m1", "property": "Bader charges", "method": {"name": "r²SCAN, with Bader's analysis of the density", "program": "our DFT code", "known_error": "In our tests on over 100 crystals, our DFT code's and VASP's mean charges of an element differed by 0.01 e in the median, and by about 0.3 e at most, in perchlorates, where our DFT code's match a calculation with all the electrons."}, "notes": ["A Bader charge is not an oxidation state: in a salt it's usually smaller, and in an alloy it also counts how the atoms share the space.", "Our own script averages the atoms' charges, and gives any maximum of the density on a bond between two like atoms of a non-metal or metalloid to those atoms.", "Electrons between the atoms, as in an electride, count as an atom's unless the density has a maximum there.", "The remaining notes are on the crystal's structure and ground state.", "r²SCAN puts the magnetic metals Cr, Fe and Co too low in energy beside many of their compounds, so one that has been made can seem unstable, most of all where that element is among its competing phases."], "caution": "The crystal's structure or ground state is in some doubt; see the notes after the results.", "structure": {"cell": {"a": 4.109, "c": 6.583}, "sites": [["Zr", "1a", 0, 0, 0], ["Zr", "1a", 0, 0, 0.4824], ["Co", "1b", "1/3", "2/3", 0.155], ["Cu", "1c", "2/3", "1/3", 0.6763], ["Ge", "1b", "1/3", "2/3", 0.7625], ["Ge", "1c", "2/3", "1/3", 0.25]], "relaxed_in": "r²SCAN", "starting_structure": "a calculated one, made by putting other elements into a structure from the Materials Project or the Crystallography Open Database and relaxing it with the learned potential PET-OMat"}, "values": {"mean_charges_e": {"Zr": 1.55, "Co": -0.74, "Cu": -0.52, "Ge": -0.92}, "mean_basin_volumes_Å3": {"Zr": 14.0, "Co": 14.9, "Cu": 14.7, "Ge": 19.3}}, "ground_state": {"method": "r²SCAN", "program": "our DFT code", "energy_above_hull_meV_per_atom": 14, "magnetic_order": "none"}, "notes_on_the_results": {"notes": ["The remaining notes are on the crystal's structure and ground state.", "The ground state's bands, in r²SCAN, touch or overlap only slightly, and that functional can close a real gap."]}, "run_times": {"this_property": ["Our DFT code, r²SCAN single point with Bader charges (6 atoms, 1,125 k-points): 34 s on 4 vCPUs (AMD EPYC)."]}}